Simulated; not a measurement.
{"formula": "Ba4SrHf5O15", "space_group": "R-3m", "property": "band gap under pressure", "method": {"name": "r²SCAN, from cells of slightly less and more volume with the shape and atoms relaxed, at 0 K", "program": "dft", "known_error": "In our tests of r²SCAN on nine mostly stiff crystals without moments, the gap's dE/d ln V was on average 1.0 eV from the measured one and its dE/dP 7 meV per GPa, though a soft crystal's error per GPa can be many times that."}, "notes": ["The slopes leave out spin–orbit coupling, which can change them.", "The remaining notes are on the crystal's structure and ground state.", "The gap in r²SCAN is typically 20 to 30% too narrow, by our tests."], "values": {"gap_slope_with_pressure_meV_per_GPa": 13.0, "gap_slope_with_log_volume_eV": -2.23, "least_direct_gap_slope_with_log_volume_eV": null, "hydrostatic_bulk_modulus_GPa": 172}, "structure": {"cell": {"a": 5.892, "c": 36.061}, "sites": [["Ba", "6c", 0, 0, 0.1999], ["Ba", "6c", 0, 0, 0.3996], ["Sr", "3a", 0, 0, 0], ["Hf", "3b", 0, 0, 0.5], ["Hf", "6c", 0, 0, 0.0995], ["Hf", "6c", 0, 0, 0.3003], ["O", "9e", 0.5, 0, 0], ["O", "18h", 0.1654, 0.8346, 0.9341], ["O", "18h", 0.1666, 0.8334, 0.1332]], "relaxed_in": "r²SCAN", "starting_structure": "a calculated one from the Materials Project"}, "ground_state": {"method": "r²SCAN", "program": "dft", "energy_above_hull_meV_per_atom": 9, "band_gap_eV": 4.22, "band_gap_with_spin_orbit_eV": 4.13, "magnetic_order": "none"}, "notes_on_the_results": {"notes": ["With 2% less and more volume (steps of 0.02 in ln V), and the shape and atoms relaxed, the pressure changes by +3.58 and −3.29 GPa, which is a bulk modulus of 172 GPa. Each 1% of volume changes a by 0.33% and c by 0.33%.", "The r²SCAN gap changes by +44 meV when squeezed and by −45 meV when stretched, so dE/d ln V is −2.23 eV and dE/dP is 13.0 meV per GPa.", "The least direct gap is given no slope, since the cell folds the bands of a smaller one."]}, "run_times": {"this_property": ["r²SCAN relaxation in a fixed cell, 5 runs (25 atoms, 100 k-points): from 11 s (1 step) to 18 s (5 steps) on 16 vCPUs (AMD EPYC), summing to 72 s.", "r²SCAN single point with band energies, 3 runs (25 atoms, 32 k-points, bands at 18 k-points): 17 to 30 s each on 4 vCPUs (AMD EPYC), summing to 74 s.", "Together these used 24 vCPU-minutes."]}}